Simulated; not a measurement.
{"formula": "Ta2Al5Ge5", "space_group": "Cmcm", "property": "optical response and colour of a metal", "method": {"name": "r²SCAN", "program": "dft", "known_error": "In our tests on 21 metals, its reflectance near 633 nm missed the measured one by 4 percentage points in the median, but by 19 to 28 in copper, TiN and AuAl₂, and in an earlier test by 38 in VN."}, "notes": ["The spectrum is that of independent particles, without local fields or spin–orbit coupling. The free electrons' damping isn't calculated, but taken as 0.1 eV. The transitions between bands are smeared by 0.1 eV, and their lifetimes, which would smooth peaks and dips, are left out.", "A reflectance is a flat surface's at normal incidence, and the colour is that of its mirror reflection in daylight. They and ε are means over polarisations. The film is free-standing and has that mean ε, and the sunlight is AM1.5G. The sphere is far smaller than the wavelength, and a value for a range is a mean over photon energy. The dip is the lowest clear local minimum from 390 to 750 nm, and its place is only rough.", "The lowest plasmon is taken as the first energy at which ε₁ rises through zero with an ε₂ under 2, or under 5 if that zero is sharp. The strongest peak of energy loss can lie far higher. Over 8 eV ε₁ often grazes zero, so the plasmon can be many eV wide, and another zero could have counted. Its energy hasn't been tested against measurement."], "values": {"unscreened_plasma_energy_of_free_electrons_eV": 2.53, "least_unscreened_plasma_energy_over_polarisations_eV": 1.59, "polarisation_of_plasmon_and_onset": "along c", "lowest_plasmon_eV": 17.49, "interband_onset_eV": null, "reflectance_percent": {"450 nm": 56, "550 nm": 54, "633 nm": 53, "650 nm": 53}, "permittivity_at_633_nm": {"ε1": 13, "ε2": 25}, "dip_in_reflectance": {"wavelength_nm": 660, "reflectance_percent": 53}, "interband_ε2": {"0.5 eV": 38, "0.75 eV": 39, "1 eV": 33, "1.25 eV": 30, "1.5 eV": 29, "2 eV": 25, "3 eV": 28, "5 eV": 13}, "colour_CIELAB": {"L*": 78, "a*": 0, "b*": -2, "C*": 2}, "sunlight_absorbed_by_an_opaque_piece_percent": 44, "daylight_through_a_10_nm_film_percent": 16, "width_of_hyperbolic_range_eV": 0.0, "absorption_of_a_small_sphere_in_water_um2_per_um3": {"400 to 700 nm": 7.9, "700 to 1350 nm": 3.5}, "mean_interband_ε2_from_800_to_2500_nm": 34}, "structure": {"cell": {"a": 5.569, "b": 13.194, "c": 11.547}, "sites": [["Ta", "8g", 0.2484, 0.1085, 0.25], ["Al", "4c", 0, 0.2907, 0.25], ["Al", "8f", 0, 0.0448, 0.6275], ["Al", "8f", 0, 0.3333, 0.5431], ["Ge", "4c", 0, 0.7821, 0.25], ["Ge", "8f", 0, 0.1571, 0.0508], ["Ge", "8f", 0, 0.462, 0.1321]], "relaxed_in": "r²SCAN", "starting_structure": "a guess, made by putting other elements into another crystal's structure, and relaxing or resizing it with learned potentials"}, "ground_state": {"method": "r²SCAN", "program": "dft", "energy_above_hull_meV_per_atom": 99, "magnetic_order": "none"}, "notes_on_the_results": {"notes": ["The free electrons' plasma energy is 2.53 eV (1.6 along a, 2.1 along b and 3.5 along c). The plasmon is given for light polarised along c, where the crystal conducts best. That polarisation's ε₁ first rises through zero at 0.40 eV, but with an ε₂ of 65 that is too damped to count as a plasmon. The lowest zero that is sharp, or has little loss, is the plasmon at 17.49 eV.", "Up to 8 eV, the mean ε₂ of the transitions between bands has local peaks of 43 at 0.6 eV and 29 at 2.9 eV. For light polarised along c, the ε₂ of the transitions between bands is already over 1 at 0.3 eV, the lowest energy that is looked at, so no onset is given. A clear window, in which it stays under 1 just above the plasmon, is looked for only where the plasmon lies under 5 eV.", "The absorption of a small sphere of it in water has no strong, clear peak between 0.5 and 5 eV, but rises to 36 μm² per μm³ by 5 eV. The sphere's plasmon needs ε₁ near −3.5 and a small ε₂.", "From 3.14 eV to 3.56 eV, ε₁ is negative for one polarisation and positive for another, and that is the widest of several such stretches. But to count as hyperbolic it has to be larger in size than ε₂ in both, and no such range is 0.05 eV wide. Within that stretch it comes nearest at 3.22 eV, where ε is −0.64 + 28i along a, 2.4 + 27i along b and −2.3 + 25i along c."]}, "run_times": {"this_property": ["r²SCAN single point with independent-particle optics (24 atoms, 144 k-points, 256 bands, k·p interpolation between the k-points): 1.7 min on 16 vCPUs (Intel Xeon)."]}}